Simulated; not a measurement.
{"formula": "CaPd3B", "space_group": "Cmcm", "property": "electric field gradients and quadrupole couplings", "method": {"name": "r²SCAN", "program": "our DFT code", "known_error": "In our tests on 74 crystals, 83 quadrupole couplings of various elements lay typically 10% from the measured ones, and within 25% four times in five, though small ones can be far off."}, "notes": ["The gradients are for atoms at rest. Vzz is the tensor's principal value of largest size. A coupling is the size of eQVzz/h, for the isotope's tabulated quadrupole moment Q (Stone, IAEA, INDC(NDS)-0833, 2021). A site's number counts its element's sites in the structure's order."], "caution": "Some of these results are doubtful; see the notes after them.", "values": {"sites": {"Ca": {"Vzz_1e21_V_per_m2": 0.39, "asymmetry": 0.32, "isotope": "43Ca", "quadrupole_coupling_size_MHz": 0.389, "highest_NQR_line_MHz": 0.082}, "Pd1": {"Vzz_1e21_V_per_m2": -7.83, "asymmetry": 0.68, "isotope": "105Pd", "quadrupole_coupling_size_MHz": 125, "highest_NQR_line_MHz": 34.9}, "Pd2": {"Vzz_1e21_V_per_m2": -7.45, "asymmetry": 0.32, "isotope": "105Pd", "quadrupole_coupling_size_MHz": 119, "highest_NQR_line_MHz": 35.0}, "B": {"Vzz_1e21_V_per_m2": -0.54, "asymmetry": 0.21, "Vzz_axis": "at 42° to its shortest bond (to Pd)", "isotope": "11B", "quadrupole_coupling_size_MHz": 0.532, "highest_NQR_line_MHz": 0.268}}}, "structure": {"cell": {"a": 5.887, "b": 6.229, "c": 8.526}, "sites": [["Ca", "4c", 0, 0.4819, 0.25], ["Pd", "4c", 0, 0.9601, 0.25], ["Pd", "8d", 0.25, 0.25, 0], ["B", "4a", 0, 0, 0]], "relaxed_in": "r²SCAN", "starting_structure": "a calculated one from the Alexandria database"}, "ground_state": {"method": "r²SCAN", "program": "our DFT code", "energy_above_hull_meV_per_atom": 87, "magnetic_order": "none"}, "notes_on_the_results": {"notes": ["By Löwdin's projections, B's p orbital along the axis of Vzz holds 0.95 electrons, and the two across it 0.84 each on average. These counts move charge from anions to cations, so they compare only between sites with like neighbours, and to about 0.03 electron. In our tests an imbalance of under 0.2 electron followed the gradient poorly.", "The gradient at Pd1 and Pd2 is what is left of large parts that cancel. In our repeats of gradients over 0.3 × 10²¹ V/m² that passed our other checks, our DFT code's and VASP's sizes differed by over a quarter at 3 of 36 sites of Pd and 12 of 55 of Pt.", "At Ca, Pd1 and Pd2, a coarser mesh of k-points may change the gradient by up to a quarter, or by 0.04 × 10²¹ V/m² where it is small."]}, "run_times": {"this_property": ["Our DFT code, r²SCAN single point with electric field gradients, 2 runs (10 atoms): 16 s (1,210 k-points) and 35 s (2,560 k-points) on 16 vCPUs (Intel Xeon).", "Our DFT code, r²SCAN single point (10 atoms, 576 k-points): 58 s on 4 vCPUs (Intel Xeon).", "Together these used 17 vCPU-minutes."]}}